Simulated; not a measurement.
{"formula": "C7H9NO", "space_group": "Pc", "property": "spin–orbit splittings at the band edges", "method": {"name": "r²SCAN with spin–orbit coupling", "program": "dft", "known_error": "In our tests on 11 semiconductors with no atom heavier than tellurium, r²SCAN's split-off energies were typically 5% under the measured ones (in Carrier and Wei, arXiv:cond-mat/0403409), while its gaps are usually too narrow, and its spin splittings have had only one test against measurement (Sakano et al., arXiv:1205.3005)."}, "notes": ["The bands, and so the gap, were made self-consistent with spin–orbit coupling, with no atom moved.", "Coordinates of k are in the reciprocal axes of the conventional cell.", "The remaining notes are on the crystal's structure and ground state.", "In a crystal of molecules, the gap in r²SCAN+rVV10 was typically 35 to 45% narrower than by G₀W₀ in our tests."], "values": {"r²SCAN_gap_without_the_coupling_eV": 3.9, "r²SCAN_gap_with_the_coupling_eV": 3.9, "valence_top_at": "near k = (0.56, 0, −0.28)", "conduction_bottom_at": "Γ", "valence_spin_splitting_meV": 0, "conduction_spin_splitting_meV": 0, "conduction_spin_splitting_coefficient_α_eV_Å": "under 0.05"}, "structure": {"cell": {"a": 5.483, "b": 7.705, "c": 7.733, "beta": 111.73}, "sites": [["C", "2a", 0, 0.1294, 0], ["C", "2a", 0.0461, 0.2997, 0.748], ["C", "2a", 0.255, 0.1743, 0.1168], ["C", "2a", 0.2974, 0.3442, 0.8683], ["C", "2a", 0.4043, 0.2833, 0.0503], ["C", "2a", 0.8977, 0.1911, 0.8172], ["C", "2a", 0.9344, 0.3617, 0.5507], ["H", "2a", 0.056, 0.4633, 0.5266], ["H", "2a", 0.2358, 0.0413, 0.3397], ["H", "2a", 0.4141, 0.4272, 0.8156], ["H", "2a", 0.4875, 0.1765, 0.3956], ["H", "2a", 0.6034, 0.3173, 0.139], ["H", "2a", 0.5637, 0.0659, 0.7552], ["H", "2a", 0.7359, 0.4129, 0.5157], ["H", "2a", 0.9219, 0.2558, 0.4528], ["H", "2a", 0.8805, 0.0468, 0.0507], ["O", "2a", 0.6555, 0.1469, 0.6977], ["N", "2a", 0.3678, 0.0984, 0.2941]], "relaxed_in": "r²SCAN+rVV10", "starting_structure": "a measured one from the Crystallography Open Database"}, "ground_state": {"method": "r²SCAN+rVV10", "program": "dft", "energy_above_hull_meV_per_atom": 125, "magnetic_order": "none"}, "notes_on_the_results": {"notes": ["Without the coupling, neither edge is a threefold level that lies clear of the other bands, so no split-off energy is given.", "Spins at the valence edge: the band's two branches lie within 1 meV of each other. The edge is a valley away from the k-points at which time reversal makes them meet, so it has no linear coefficient.", "Spins at the conduction edge: the band's two branches lie within 1 meV of each other. Near Γ they have no splitting that is linear in k, or one with a coefficient under 0.05 eV Å.", "The remaining notes are on the crystal's structure and ground state.", "Its volume ends 6% smaller than in the measured structure from which it began. The calculation leaves out thermal and zero-point expansion."]}, "run_times": {"this_property": ["r²SCAN single point (36 atoms, 36 k-points): 9 s on 4 vCPUs (AMD EPYC).", "r²SCAN single point (36 atoms, 150 k-points): 11 s on 16 vCPUs (AMD EPYC).", "r²SCAN single point with band energies, 3 runs (36 atoms, 36 k-points): from 6 s (bands at 17 k-points) to 10 s (bands at 99 k-points) on 16 vCPUs, summing to 24 s.", "r²SCAN+SOC single point with band energies (36 atoms, 36 k-points, with a search for the band edges over many further k-points): 56 s on 16 vCPUs (Intel Xeon).", "Together these used 25 vCPU-minutes."]}}